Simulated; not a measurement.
{"formula": "Rb2UZrO6", "space_group": "Fm-3m", "property": "relaxed structure and formation energy", "method": {"name": "r²SCAN", "program": "dft", "known_error": "On compounds of Pa to Cm in our tests, with or without rVV10, it missed over 50 measured formation enthalpies by 0.07 to 0.08 eV per atom and 147 volumes by 2.2% on average. Its competing phases and elements may have used any of our builds. Put on one zero, their energies agreed within 0.13 meV per atom in nine of ten, but about one magnetic run in fifty ended in another state."}, "notes": ["A learned potential took the relaxation's first steps, and DFT finished it. No distortion of lower symmetry was looked for, except any that an order of spins or orbitals brings, so the crystal may be unstable against one.", "The values with spin–orbit coupling rest on a further run, with no atom moved. All the others leave it out. With Pa to Cm we haven't tested the coupling's effect on the formation energy against measurement, and it can differ much between functionals and between programs.", "The hull is built from a list of measured and predicted phases of these elements, in the same method. Most of those were relaxed by a learned potential and then loosely by DFT, which in a few left the potential's cell as it was.", "In our tests the cohesive energies of 22 transition metals missed by 0.4 eV per atom on average, and a compound carries its elements' errors in proportion.", "In our tests the cohesive energies of Th to Cm missed by up to 1 eV per atom.", "The formation energy is relative to bcc Rb, α-U, ω-Zr (lower in r²SCAN than its usual form) and O₂ molecules.", "Our list of phases has no other structure of this formula, so none was compared.", "Uranium has no stable isotope, so this crystal is radioactive.", "Where empty 5f levels set the gap, that in r²SCAN can be far narrower than a hybrid functional's, and we haven't tested it against measurement.", "With spin–orbit coupling a gap in r²SCAN is usually too narrow, so it needn't be nearer the real one than the gap without."], "structure": {"cell": {"a": 8.45}, "sites": [["Rb", "8c", 0.25, 0.25, 0.25], ["U", "4a", 0, 0, 0], ["Zr", "4b", 0.5, 0.5, 0.5], ["O", "24e", 0.2486, 0, 0]], "relaxed_in": "r²SCAN", "before_relaxation": {"source": "a calculated one from the Alexandria database", "space_group": "Fm-3m", "cell": {"a": 8.534}, "sites": [["Rb", "8c", 0.25, 0.25, 0.25], ["U", "4a", 0, 0, 0], ["Zr", "4b", 0.5, 0.5, 0.5], ["O", "24e", 0.2478, 0, 0]]}}, "values": {"formation_energy_eV_per_atom": -3.082, "energy_above_hull_meV_per_atom": 30, "cohesive_energy_eV_per_atom": 6.05, "band_gap_eV": 2.24, "gap_is_direct": true, "least_direct_gap_eV": 2.24, "density_g_per_cm3": 6.56, "volume_Å3_per_atom": 15.08, "magnetic_order": "none", "formation_energy_with_spin_orbit_eV_per_atom": -3.108, "band_gap_with_spin_orbit_eV": 1.94, "least_direct_gap_with_spin_orbit_eV": 1.98, "dimensions_of_bonding": 3, "is_polar": false, "nearest_neighbours_Å": {"U–O": 2.1, "Zr–O": 2.12, "Rb–O": 2.99}, "neighbours": {"Rb": "12 O at 2.99 Å [RbO₁₂ cuboctahedron]", "U": "6 O at 2.10 Å [UO₆ octahedron]", "Zr": "6 O at 2.12 Å [ZrO₆ octahedron]", "O": "1 U at 2.10 Å, 1 Zr at 2.12 Å and 4 Rb at 2.99 Å"}, "shortest_distances_of_other_pairs_Å": {"Rb–U": 3.66, "Rb–Zr": 3.66}, "lowest_mixture_of_other_formulas": [{"formula": "Rb2UO4", "space_group": "I4/mmm", "share_of_atoms": 0.7, "formation_energy_eV_per_atom": -2.842, "structure_is_from": "the Materials Project"}, {"formula": "ZrO2", "space_group": "P2_1/c", "share_of_atoms": 0.3, "formation_energy_eV_per_atom": -3.742, "structure_is_from": "the Materials Project"}], "energy_above_that_mixture_meV_per_atom": 30}, "notes_on_the_results": {"notes": ["Through its 6 O, U shares corners with 6 Zr. Through its 6 O, Zr shares corners with 6 U. That count leaves out Rb.", "No moments survive from a start with parallel spins.", "The band gap is direct, at Γ. The valence bands are as high at a point near k = (1, 0.29, 0), to within 0.01 eV. Here k is in the reciprocal axes of the conventional cell."]}, "run_times": {"relaxation_and_ground_state": ["The learned potential PET-OMat, first guess at the structure, which DFT may not use (10 atoms): 9 s on 4 vCPUs (AMD EPYC).", "r²SCAN single point, 3 runs (10 atoms): from 7 s (4×4×4 k-mesh) to 9 s (4×4×4 k-mesh, spin-polarised) on 4 vCPUs (Intel Xeon), summing to 24 s.", "r²SCAN relaxation (10 atoms, 4×4×4 k-mesh, 4 steps): 13 s on 4 vCPUs (Intel Xeon).", "r²SCAN single point with band energies, 2 runs (10 atoms, 4×4×4 k-mesh): 9 s (bands at 33 k-points) and 10 s (bands at 13 k-points) on 4 vCPUs (Intel Xeon).", "r²SCAN+SOC single point with band energies (10 atoms, 4×4×4 k-mesh, bands at 8 k-points): 16 s on 4 vCPUs (Intel Xeon).", "r²SCAN+SOC single point with band energies (10 atoms, 4×4×4 k-mesh, with a search for the band edges over many further k-points): 7 s on 16 vCPUs (Intel Xeon).", "Together these used 7.3 vCPU-minutes."]}}